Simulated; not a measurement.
{"formula": "CaFe2F10", "space_group": "Pc", "property": "band gap", "method": {"name": "HSE06, without phonons or spin–orbit coupling", "program": "dft", "known_error": "In our tests on 44 magnetic insulators of 3d metals, HSE06 missed the measured gap, mostly an edge of absorption, by 0.7 eV on average, and was usually too wide."}, "notes": ["Excitations within a partly filled d shell can absorb light far below this gap.", "Coordinates of k are in the reciprocal axes of the conventional cell.", "The remaining notes are on the crystal's structure and ground state.", "r²SCAN+U can choose the wrong magnetic order, or give one to a crystal that really has none."], "structure": {"cell": {"a": 5.332, "b": 9.902, "c": 7.626, "beta": 111.4}, "sites": [["Ca", "2a", 0, 0.2354, 0], ["Fe", "2a", 0.3495, 0.0082, 0.3514], ["Fe", "2a", 0.5781, 0.498, 0.6271], ["F", "2a", 0.0707, 0.1236, 0.2931], ["F", "2a", 0.119, 0.1272, 0.7597], ["F", "2a", 0.2952, 0.4019, 0.5893], ["F", "2a", 0.3278, 0.0545, 0.092], ["F", "2a", 0.3734, 0.3537, 0.0296], ["F", "2a", 0.5686, 0.1378, 0.4524], ["F", "2a", 0.5816, 0.4496, 0.3788], ["F", "2a", 0.628, 0.1045, 0.8846], ["F", "2a", 0.7944, 0.3586, 0.7378], ["F", "2a", 0.8687, 0.3984, 0.1611]], "relaxed_in": "r²SCAN+U (U = 2.5 eV on Fe)", "starting_structure": "a calculated one from the Materials Project"}, "values": {"band_gap_eV": 2.91, "gap_type": "indirect", "valence_top_at": "zone-boundary point k = (0.5, 0.5, −0.5)", "conduction_bottom_at": "zone-boundary point k = (0.5, 0, 0)", "least_direct_gap_eV": 2.94, "least_direct_gap_at": "zone-boundary point k = (0.5, 0, −0.5)", "sizes_of_the_largest_moments_within_atomic_spheres_μB": {"Fe": 3.21}}, "ground_state": {"method": "r²SCAN+U", "program": "dft", "energy_above_hull_meV_per_atom": 8, "band_gap_eV": 1.44, "magnetic_order": "antiferromagnetic"}, "run_times": {"this_property": ["HSE06 single point with band energies (26 atoms, 24 k-points, bands at 6 k-points, spin-polarised): 2.9 min on 16 vCPUs (AMD EPYC)."]}}